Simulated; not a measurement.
{"formula": "Fe3SnGe", "space_group": "R-3m", "property": "Mössbauer parameters", "of": {"nucleus": "119Sn"}, "method": {"name": "r²SCAN", "program": "dft", "known_error": "In our tests its isomer shifts missed 27 measured ones by 0.12 mm/s on average, and its splittings were typically a quarter off, and too large for tin(II)."}, "notes": ["The parameters are for atoms at rest. Velocities are for the γ ray of 23.87 keV. The splitting has the sign of eQVzz, for the excited level's tabulated quadrupole moment Q of −132 mb (Stone, IAEA, INDC(NDS)-0833, 2021).", "The hyperfine field rests on the calculated magnetic order, leaves out its orbital and dipolar parts, and isn't given as a value. At Sb in Pd₂MnSb it was 15% too large (Phys. Rev. C 13, OSTI 7362589).", "The isomer shift is against CaSnO₃ or SnO₂, from the density at the nucleus by a straight line that is fitted to the measured shifts of 27 sites. How well it ranks similar crystals hasn't been tested.", "Spin–orbit coupling is left out, which can move the gradients at and beside Sn. In our tests it moved some heavy elements' by next to nothing, and Bi's in Bi₂Se₃ by over half.", "The gradients are those of the magnetic state, whose order, uneven filling of the orbitals or slight distortion can give a site a gradient or an asymmetry that the structure's symmetry forbids.", "The remaining notes are on the crystal's structure and ground state.", "r²SCAN puts the magnetic metals Cr, Fe and Co too low in energy beside many of their compounds, so one that has been made can seem unstable, most of all where that element is among its competing phases. r²SCAN puts grey tin, the reference for Sn, about 0.1 eV per atom too far below white tin, the metal (against the real difference in Mehl et al., arXiv:2010.07168). So a metal's formation energy can be about 0.1 eV too high for each Sn atom, as our fit to measured intermetallics also finds, with a wide scatter. That changes its energy above the hull only where elemental Sn is a competing phase.", "r²SCAN can give a metal moments that are too large, or that the real one lacks, and can choose the wrong order."], "values": {"sites": {"Sn": {"isomer_shift_mm_per_s": 1.78, "quadrupole_splitting_mm_per_s": 1.56, "Vzz_1e21_V_per_m2": -18.9, "asymmetry": 0, "Vzz_axis": "along c", "contact_hyperfine_field_T": null}}}, "structure": {"cell": {"a": 5.101, "c": 20.355}, "sites": [["Fe", "18h", 0.1634, 0.8366, 0.4462], ["Sn", "6c", 0, 0, 0.3317], ["Ge", "6c", 0, 0, 0.116]], "relaxed_in": "r²SCAN", "starting_structure": "a calculated one, made by putting other elements into a structure from the Materials Project or the Crystallography Open Database and relaxing it with the learned potential PET-OMat"}, "ground_state": {"method": "r²SCAN", "program": "dft", "energy_above_hull_meV_per_atom": 66, "magnetic_order": "ferromagnetic"}, "notes_on_the_results": {"notes": ["At Sn the calculation gives a contact hyperfine field of −6.4 T, counted as positive along the crystal's net spin moment.", "By Löwdin's projections, Sn's valence shell holds 1.44 s and 2.94 p electrons, of which the p orbital along the axis of Vzz holds 1.18 electrons, and the two across it 0.88 each on average. These counts move charge from anions to cations, so they compare only between sites with like neighbours, and to about 0.03 electron. In our tests such counts followed large changes of a gradient, but not always those of about 10%. In a few test crystals an s electron was worth about +3.6 mm/s of shift, and a p electron −0.4."]}, "run_times": {"this_property": ["r²SCAN single point with electric field gradients, 2 runs (10 atoms, spin-polarised): 42 s (1,372 k-points) and 58 s (2,560 k-points) on 16 vCPUs (AMD EPYC).", "r²SCAN single point (10 atoms, 784 k-points, spin-polarised): 37 s on 16 vCPUs (AMD EPYC).", "Together these used 37 vCPU-minutes."]}}